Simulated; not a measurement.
{"series": "H at one Ga vacancy (at Ga113, a vacancy of Ga) in a stack of Al₂SiO₅ on GaN(0001), by the number of passivating atoms", "what_changes": "the number of passivating atoms", "about": "These values are gathered from the members' own records, and the series may have further members that aren't given here. A pair of members is compared in the methods that have both. The methods disagree on it if two put it in opposite orders, each by more than any stated margin, and it's otherwise too close to tell if one is within that margin. Signs are counted likewise. A percentage is null where the mean size is within the margin. Agreement between methods doesn't show that they're right.", "quantities": [{"quantity": "the binding energy against the free atoms or radicals, in eV, with the Fermi level at mid-gap in GaN", "methods_and_checks": ["Plane-wave PAW DFT, with waves that fade out about a cutoff of 510 eV and end at 561, the one k-point (¼, ¼, ¼) and 0.01 eV of Gaussian smearing. The meta-GGA r²SCAN and the screened hybrid HSE06 each relaxed all the atoms, at a fixed lattice. The learned potential PET-MAD proposed the forms. Each defect is in its lowest held charge, and a group such as OH is whole unless a note says otherwise. A layer's band edges are calculated apart, in the same functional on a k-mesh, and lined up by the potential at its inner atoms. They are the bulk material's, and lack a thin layer's confinement, though a monolayer's are those of the lone sheet. A crystal's have r²SCAN's shift from spin–orbit coupling, which nothing else has, and a glass's lie in the tails of its bands. Against 10 measured activation energies of H₂'s reaction with dangling bonds and of the H's loss, with zero-point terms, HSE06 was 0.35 eV off on average (16% of their size). That missed our marks, but beat predicting no change between like cases. The others' mean misses were: HISS 0.36 eV (17%), r²SCAN 0.39 eV (18%). At the Si and Ge of a channel, its barriers counted from H₂ in the gas were on average 0.33 eV too low (21%), and its energies to free an H atom 0.48 eV too high (18%). Some of the measured barriers count from H₂ dissolved in the oxide, which could move that first error by 0.1 eV (6%) either way. Those are all in Si, SiGe, SiC or SiO₂, and no other material's, passivant's or step's energy was checked. r²SCAN's anharmonic X–H stretches were on average 2.6% from 12 measured ones, some of them on free surfaces. That failed our check, as it did no better between like cases than predicting no change. Against 10 measured levels of dangling bonds at Si and SiC under SiO₂, HSE06 was 0.58 eV off on average (28% of the gap). That failed our check, as it did no better between like cases than predicting no change. On Si its +1/0 levels were on average 0.31 eV too low (28%), and its 0/−1 levels 0.13 eV too high (12%). On SiC those of a C adatom over a second-layer C, which may not be the measured centre, were 2.01 eV too high (62%). On the hollow site, which was tried afterwards, its +1/0 level was 0.43 eV too low (13%), and its 0/−1 level 0.92 eV too high (28%). Against 46 measured levels of main-group defects in bulk crystals, placed in the middle of such stacks' channels, HSE06 gave a value for 43, and was 0.13 eV off on average (7% of the gap). That missed our marks, but beat predicting no change between like cases. Against 24 measured levels of transition metals placed likewise, HSE06 was 0.18 eV off on average (13% of the gap). That passed our check. Against 9 measured levels in insulators, which are less surely assigned, HSE06 gave a value for 7, and was 0.54 eV off on average (8% of the insulator's calculated gap), mostly too low. That missed our marks, but beat predicting no change between like cases. Against 36 measured valence offsets at insulators, HSE06 was 0.73 eV off on average (36% of their size), mostly too low. That missed our marks, but beat predicting no change between like cases. HSE06's isotropic hyperfine couplings were a median of 22% from 9 measured ones. That missed our marks, but beat predicting no change between like cases."], "members": [{"member": "H", "note": "At mid-gap HSE06 has the charge +2 when bare, and −1 with the passivant. Bare: In HSE06's charge +4, +3 and +2 a neighbouring N has moved into the vacant site and left its own, which makes another defect. So a level between such a charge and another joins two different defects. Bare: In HSE06 these atoms have left their sites in the clean stack, by up to 2.5 Å: in charge +4, +3 and +2, O247; in charge +1, N128 and O247. The energies and levels of such a charge include that rearrangement. Bare: In charge +1 the atoms ended in different forms in HSE06 and r²SCAN, so part of their difference is one of structure. With the passivant: In HSE06's charge +4, +3 and +2 a neighbouring N has moved into the vacant site and left its own, which makes another defect. So a level between such a charge and another joins two different defects. With the passivant: In HSE06 these atoms have left their sites in the clean stack, by up to 2.2 Å: in charge +4, +3 and +2, O247. The energies and levels of such a charge include that rearrangement.", "HSE06": 4.03, "HISS": 4.53, "r²SCAN": 4.76}, {"member": "2 H", "note": "At mid-gap HSE06 has the charge +2 when bare, and −1 with the passivant. Bare: In HSE06's charge +4, +3 and +2 a neighbouring N has moved into the vacant site and left its own, which makes another defect. So a level between such a charge and another joins two different defects. Bare: In HSE06 these atoms have left their sites in the clean stack, by up to 2.5 Å: in charge +4, +3 and +2, O247; in charge +1, N128 and O247. The energies and levels of such a charge include that rearrangement. Bare: In charge +1 the atoms ended in different forms in HSE06 and r²SCAN, so part of their difference is one of structure. With the passivant: In HSE06 these atoms have left their sites in the clean stack, by up to 3.4 Å: in charge +5, +4, +3 and +2, N128 and O247. The energies and levels of such a charge include that rearrangement. With the passivant: In HSE06 the far atoms' potential fits the model of charge +5 poorly, so its correction is less sure.", "HSE06": 8.88, "HISS": 9.42, "r²SCAN": 9.5}, {"member": "3 H", "note": "At mid-gap HSE06 has the charge +2 when bare, and 0 with the passivant. Bare: In HSE06's charge +4, +3 and +2 a neighbouring N has moved into the vacant site and left its own, which makes another defect. So a level between such a charge and another joins two different defects. Bare: In HSE06 these atoms have left their sites in the clean stack, by up to 2.5 Å: in charge +4, +3 and +2, O247; in charge +1, N128 and O247. The energies and levels of such a charge include that rearrangement. Bare: In charge +1 the atoms ended in different forms in HSE06 and r²SCAN, so part of their difference is one of structure. With the passivant: In HSE06 these atoms have left their sites in the clean stack, by up to 3.2 Å: in charge +6, +5, +4, +3 and +2, N128 and O247. The energies and levels of such a charge include that rearrangement. With the passivant: In HSE06 the far atoms' potential fits the model of charge +6, +5, +4, +3 and +2 poorly, so its correction is less sure.", "HSE06": 13.23, "HISS": 13.85, "r²SCAN": 13.69}], "agreement": {"margin": 0.05, "all methods": {"on_each_member's_sign": {"agree": 3, "disagree": 0}, "on_each_pair's_order": {"agree": 3, "disagree": 0}}, "HISS against HSE06": {"on_each_member's_sign": {"agree": 3, "disagree": 0}, "on_each_pair's_order": {"agree": 3, "disagree": 0}, "mean_difference": 0.553, "mean_absolute_difference_as_percent_of_the_mean_size": 6.4, "mean_absolute_difference_in_changes_between_members_as_percent_of_their_mean_size": 1.3}, "r²SCAN against HSE06": {"on_each_member's_sign": {"agree": 3, "disagree": 0}, "on_each_pair's_order": {"agree": 3, "disagree": 0}, "mean_difference": 0.603, "mean_absolute_difference_as_percent_of_the_mean_size": 6.9, "mean_absolute_difference_in_changes_between_members_as_percent_of_their_mean_size": 2.9}}}, {"quantity": "the energy that passivation takes up, in eV, with atoms exchanged with their elements and the Fermi level at mid-gap in GaN", "methods_and_checks": ["Plane-wave PAW DFT, with waves that fade out about a cutoff of 510 eV and end at 561, the one k-point (¼, ¼, ¼) and 0.01 eV of Gaussian smearing. The meta-GGA r²SCAN and the screened hybrid HSE06 each relaxed all the atoms, at a fixed lattice. The learned potential PET-MAD proposed the forms. Each defect is in its lowest held charge, and a group such as OH is whole unless a note says otherwise. A layer's band edges are calculated apart, in the same functional on a k-mesh, and lined up by the potential at its inner atoms. They are the bulk material's, and lack a thin layer's confinement, though a monolayer's are those of the lone sheet. A crystal's have r²SCAN's shift from spin–orbit coupling, which nothing else has, and a glass's lie in the tails of its bands. Against 10 measured activation energies of H₂'s reaction with dangling bonds and of the H's loss, with zero-point terms, HSE06 was 0.35 eV off on average (16% of their size). That missed our marks, but beat predicting no change between like cases. The others' mean misses were: HISS 0.36 eV (17%), r²SCAN 0.39 eV (18%). At the Si and Ge of a channel, its barriers counted from H₂ in the gas were on average 0.33 eV too low (21%), and its energies to free an H atom 0.48 eV too high (18%). Some of the measured barriers count from H₂ dissolved in the oxide, which could move that first error by 0.1 eV (6%) either way. Those are all in Si, SiGe, SiC or SiO₂, and no other material's, passivant's or step's energy was checked. r²SCAN's anharmonic X–H stretches were on average 2.6% from 12 measured ones, some of them on free surfaces. That failed our check, as it did no better between like cases than predicting no change. Against 10 measured levels of dangling bonds at Si and SiC under SiO₂, HSE06 was 0.58 eV off on average (28% of the gap). That failed our check, as it did no better between like cases than predicting no change. On Si its +1/0 levels were on average 0.31 eV too low (28%), and its 0/−1 levels 0.13 eV too high (12%). On SiC those of a C adatom over a second-layer C, which may not be the measured centre, were 2.01 eV too high (62%). On the hollow site, which was tried afterwards, its +1/0 level was 0.43 eV too low (13%), and its 0/−1 level 0.92 eV too high (28%). Against 46 measured levels of main-group defects in bulk crystals, placed in the middle of such stacks' channels, HSE06 gave a value for 43, and was 0.13 eV off on average (7% of the gap). That missed our marks, but beat predicting no change between like cases. Against 24 measured levels of transition metals placed likewise, HSE06 was 0.18 eV off on average (13% of the gap). That passed our check. Against 9 measured levels in insulators, which are less surely assigned, HSE06 gave a value for 7, and was 0.54 eV off on average (8% of the insulator's calculated gap), mostly too low. That missed our marks, but beat predicting no change between like cases. Against 36 measured valence offsets at insulators, HSE06 was 0.73 eV off on average (36% of their size), mostly too low. That missed our marks, but beat predicting no change between like cases. HSE06's isotropic hyperfine couplings were a median of 22% from 9 measured ones. That missed our marks, but beat predicting no change between like cases."], "members": [{"member": "H", "note": "At mid-gap HSE06 has the charge +2 when bare, and −1 with the passivant. Bare: In HSE06's charge +4, +3 and +2 a neighbouring N has moved into the vacant site and left its own, which makes another defect. So a level between such a charge and another joins two different defects. Bare: In HSE06 these atoms have left their sites in the clean stack, by up to 2.5 Å: in charge +4, +3 and +2, O247; in charge +1, N128 and O247. The energies and levels of such a charge include that rearrangement. Bare: In charge +1 the atoms ended in different forms in HSE06 and r²SCAN, so part of their difference is one of structure. With the passivant: In HSE06's charge +4, +3 and +2 a neighbouring N has moved into the vacant site and left its own, which makes another defect. So a level between such a charge and another joins two different defects. With the passivant: In HSE06 these atoms have left their sites in the clean stack, by up to 2.2 Å: in charge +4, +3 and +2, O247. The energies and levels of such a charge include that rearrangement.", "HSE06": -1.77, "HISS": -2.27, "r²SCAN": -2.43}, {"member": "2 H", "note": "At mid-gap HSE06 has the charge +2 when bare, and −1 with the passivant. Bare: In HSE06's charge +4, +3 and +2 a neighbouring N has moved into the vacant site and left its own, which makes another defect. So a level between such a charge and another joins two different defects. Bare: In HSE06 these atoms have left their sites in the clean stack, by up to 2.5 Å: in charge +4, +3 and +2, O247; in charge +1, N128 and O247. The energies and levels of such a charge include that rearrangement. Bare: In charge +1 the atoms ended in different forms in HSE06 and r²SCAN, so part of their difference is one of structure. With the passivant: In HSE06 these atoms have left their sites in the clean stack, by up to 3.4 Å: in charge +5, +4, +3 and +2, N128 and O247. The energies and levels of such a charge include that rearrangement. With the passivant: In HSE06 the far atoms' potential fits the model of charge +5 poorly, so its correction is less sure.", "HSE06": -4.35, "HISS": -4.89, "r²SCAN": -4.83}, {"member": "3 H", "note": "At mid-gap HSE06 has the charge +2 when bare, and 0 with the passivant. Bare: In HSE06's charge +4, +3 and +2 a neighbouring N has moved into the vacant site and left its own, which makes another defect. So a level between such a charge and another joins two different defects. Bare: In HSE06 these atoms have left their sites in the clean stack, by up to 2.5 Å: in charge +4, +3 and +2, O247; in charge +1, N128 and O247. The energies and levels of such a charge include that rearrangement. Bare: In charge +1 the atoms ended in different forms in HSE06 and r²SCAN, so part of their difference is one of structure. With the passivant: In HSE06 these atoms have left their sites in the clean stack, by up to 3.2 Å: in charge +6, +5, +4, +3 and +2, N128 and O247. The energies and levels of such a charge include that rearrangement. With the passivant: In HSE06 the far atoms' potential fits the model of charge +6, +5, +4, +3 and +2 poorly, so its correction is less sure.", "HSE06": -6.43, "HISS": -7.06, "r²SCAN": -6.68}], "agreement": {"margin": 0.05, "all methods": {"on_each_member's_sign": {"agree": 3, "disagree": 0}, "on_each_pair's_order": {"agree": 3, "disagree": 0}}, "HISS against HSE06": {"on_each_member's_sign": {"agree": 3, "disagree": 0}, "on_each_pair's_order": {"agree": 3, "disagree": 0}, "mean_difference": -0.557, "mean_absolute_difference_as_percent_of_the_mean_size": 13.3, "mean_absolute_difference_in_changes_between_members_as_percent_of_their_mean_size": 2.8}, "r²SCAN against HSE06": {"on_each_member's_sign": {"agree": 3, "disagree": 0}, "on_each_pair's_order": {"agree": 3, "disagree": 0}, "mean_difference": -0.463, "mean_absolute_difference_as_percent_of_the_mean_size": 11.1, "mean_absolute_difference_in_changes_between_members_as_percent_of_their_mean_size": 8.8}}}, {"quantity": "the level +4/+3 with the passivant, in eV over the valence edge of GaN", "methods_and_checks": ["Plane-wave PAW DFT, with waves that fade out about a cutoff of 510 eV and end at 561, the one k-point (¼, ¼, ¼) and 0.01 eV of Gaussian smearing. The meta-GGA r²SCAN and the screened hybrid HSE06 each relaxed all the atoms, at a fixed lattice. The learned potential PET-MAD proposed the forms. Each defect is in its lowest held charge, and a group such as OH is whole unless a note says otherwise. A layer's band edges are calculated apart, in the same functional on a k-mesh, and lined up by the potential at its inner atoms. They are the bulk material's, and lack a thin layer's confinement, though a monolayer's are those of the lone sheet. A crystal's have r²SCAN's shift from spin–orbit coupling, which nothing else has, and a glass's lie in the tails of its bands. Against 10 measured activation energies of H₂'s reaction with dangling bonds and of the H's loss, with zero-point terms, HSE06 was 0.35 eV off on average (16% of their size). That missed our marks, but beat predicting no change between like cases. The others' mean misses were: HISS 0.36 eV (17%), r²SCAN 0.39 eV (18%). At the Si and Ge of a channel, its barriers counted from H₂ in the gas were on average 0.33 eV too low (21%), and its energies to free an H atom 0.48 eV too high (18%). Some of the measured barriers count from H₂ dissolved in the oxide, which could move that first error by 0.1 eV (6%) either way. Those are all in Si, SiGe, SiC or SiO₂, and no other material's, passivant's or step's energy was checked. r²SCAN's anharmonic X–H stretches were on average 2.6% from 12 measured ones, some of them on free surfaces. That failed our check, as it did no better between like cases than predicting no change. Against 10 measured levels of dangling bonds at Si and SiC under SiO₂, HSE06 was 0.58 eV off on average (28% of the gap). That failed our check, as it did no better between like cases than predicting no change. On Si its +1/0 levels were on average 0.31 eV too low (28%), and its 0/−1 levels 0.13 eV too high (12%). On SiC those of a C adatom over a second-layer C, which may not be the measured centre, were 2.01 eV too high (62%). On the hollow site, which was tried afterwards, its +1/0 level was 0.43 eV too low (13%), and its 0/−1 level 0.92 eV too high (28%). Against 46 measured levels of main-group defects in bulk crystals, placed in the middle of such stacks' channels, HSE06 gave a value for 43, and was 0.13 eV off on average (7% of the gap). That missed our marks, but beat predicting no change between like cases. Against 24 measured levels of transition metals placed likewise, HSE06 was 0.18 eV off on average (13% of the gap). That passed our check. Against 9 measured levels in insulators, which are less surely assigned, HSE06 gave a value for 7, and was 0.54 eV off on average (8% of the insulator's calculated gap), mostly too low. That missed our marks, but beat predicting no change between like cases. Against 36 measured valence offsets at insulators, HSE06 was 0.73 eV off on average (36% of their size), mostly too low. That missed our marks, but beat predicting no change between like cases. HSE06's isotropic hyperfine couplings were a median of 22% from 9 measured ones. That missed our marks, but beat predicting no change between like cases."], "members": [{"member": "H", "note": "Bare: In HSE06's charge +4, +3 and +2 a neighbouring N has moved into the vacant site and left its own, which makes another defect. So a level between such a charge and another joins two different defects. Bare: In HSE06 these atoms have left their sites in the clean stack, by up to 2.5 Å: in charge +4, +3 and +2, O247; in charge +1, N128 and O247. The energies and levels of such a charge include that rearrangement. Bare: In charge +1 the atoms ended in different forms in HSE06 and r²SCAN, so part of their difference is one of structure. With the passivant: In HSE06's charge +4, +3 and +2 a neighbouring N has moved into the vacant site and left its own, which makes another defect. So a level between such a charge and another joins two different defects. With the passivant: In HSE06 these atoms have left their sites in the clean stack, by up to 2.2 Å: in charge +4, +3 and +2, O247. The energies and levels of such a charge include that rearrangement.", "HSE06": 0.49, "HISS": 0.79, "TASK": 0.06, "r²SCAN": -0.07}, {"member": "2 H", "note": "Bare: In HSE06's charge +4, +3 and +2 a neighbouring N has moved into the vacant site and left its own, which makes another defect. So a level between such a charge and another joins two different defects. Bare: In HSE06 these atoms have left their sites in the clean stack, by up to 2.5 Å: in charge +4, +3 and +2, O247; in charge +1, N128 and O247. The energies and levels of such a charge include that rearrangement. Bare: In charge +1 the atoms ended in different forms in HSE06 and r²SCAN, so part of their difference is one of structure. With the passivant: In HSE06 these atoms have left their sites in the clean stack, by up to 3.4 Å: in charge +5, +4, +3 and +2, N128 and O247. The energies and levels of such a charge include that rearrangement. With the passivant: In HSE06 the far atoms' potential fits the model of charge +5 poorly, so its correction is less sure.", "HSE06": 0.6, "HISS": 0.91, "TASK": 0.13, "r²SCAN": 0.03}, {"member": "3 H", "note": "In HSE06 these two charges are never the lowest together. Bare: In HSE06's charge +4, +3 and +2 a neighbouring N has moved into the vacant site and left its own, which makes another defect. So a level between such a charge and another joins two different defects. Bare: In HSE06 these atoms have left their sites in the clean stack, by up to 2.5 Å: in charge +4, +3 and +2, O247; in charge +1, N128 and O247. The energies and levels of such a charge include that rearrangement. Bare: In charge +1 the atoms ended in different forms in HSE06 and r²SCAN, so part of their difference is one of structure. With the passivant: In HSE06 these atoms have left their sites in the clean stack, by up to 3.2 Å: in charge +6, +5, +4, +3 and +2, N128 and O247. The energies and levels of such a charge include that rearrangement. With the passivant: In HSE06 the far atoms' potential fits the model of charge +6, +5, +4, +3 and +2 poorly, so its correction is less sure.", "HSE06": 1.18, "HISS": 1.64, "TASK": 0.91, "r²SCAN": 0.62}], "agreement": {"margin": 0.05, "HISS against HSE06": {"on_each_member's_sign": {"agree": 3, "disagree": 0}, "on_each_pair's_order": {"agree": 3, "disagree": 0}, "mean_difference": 0.357, "mean_absolute_difference_as_percent_of_the_mean_size": 47.1, "mean_absolute_difference_in_changes_between_members_as_percent_of_their_mean_size": 23.2}, "TASK against HSE06": {"on_each_member's_sign": {"agree": 3, "disagree": 0}, "on_each_pair's_order": {"agree": 3, "disagree": 0}, "mean_difference": -0.39, "mean_absolute_difference_as_percent_of_the_mean_size": 51.5, "mean_absolute_difference_in_changes_between_members_as_percent_of_their_mean_size": 29.0}, "r²SCAN against HSE06": {"on_each_member's_sign": {"agree": 1, "disagree": 1, "too_close_to_tell": 1}, "on_each_pair's_order": {"agree": 3, "disagree": 0}, "mean_difference": -0.563, "mean_absolute_difference_as_percent_of_the_mean_size": 74.4, "mean_absolute_difference_in_changes_between_members_as_percent_of_their_mean_size": 1.4}}}, {"quantity": "the level +3/+2 with the passivant, in eV over the valence edge of GaN", "methods_and_checks": ["Plane-wave PAW DFT, with waves that fade out about a cutoff of 510 eV and end at 561, the one k-point (¼, ¼, ¼) and 0.01 eV of Gaussian smearing. The meta-GGA r²SCAN and the screened hybrid HSE06 each relaxed all the atoms, at a fixed lattice. The learned potential PET-MAD proposed the forms. Each defect is in its lowest held charge, and a group such as OH is whole unless a note says otherwise. A layer's band edges are calculated apart, in the same functional on a k-mesh, and lined up by the potential at its inner atoms. They are the bulk material's, and lack a thin layer's confinement, though a monolayer's are those of the lone sheet. A crystal's have r²SCAN's shift from spin–orbit coupling, which nothing else has, and a glass's lie in the tails of its bands. Against 10 measured activation energies of H₂'s reaction with dangling bonds and of the H's loss, with zero-point terms, HSE06 was 0.35 eV off on average (16% of their size). That missed our marks, but beat predicting no change between like cases. The others' mean misses were: HISS 0.36 eV (17%), r²SCAN 0.39 eV (18%). At the Si and Ge of a channel, its barriers counted from H₂ in the gas were on average 0.33 eV too low (21%), and its energies to free an H atom 0.48 eV too high (18%). Some of the measured barriers count from H₂ dissolved in the oxide, which could move that first error by 0.1 eV (6%) either way. Those are all in Si, SiGe, SiC or SiO₂, and no other material's, passivant's or step's energy was checked. r²SCAN's anharmonic X–H stretches were on average 2.6% from 12 measured ones, some of them on free surfaces. That failed our check, as it did no better between like cases than predicting no change. Against 10 measured levels of dangling bonds at Si and SiC under SiO₂, HSE06 was 0.58 eV off on average (28% of the gap). That failed our check, as it did no better between like cases than predicting no change. On Si its +1/0 levels were on average 0.31 eV too low (28%), and its 0/−1 levels 0.13 eV too high (12%). On SiC those of a C adatom over a second-layer C, which may not be the measured centre, were 2.01 eV too high (62%). On the hollow site, which was tried afterwards, its +1/0 level was 0.43 eV too low (13%), and its 0/−1 level 0.92 eV too high (28%). Against 46 measured levels of main-group defects in bulk crystals, placed in the middle of such stacks' channels, HSE06 gave a value for 43, and was 0.13 eV off on average (7% of the gap). That missed our marks, but beat predicting no change between like cases. Against 24 measured levels of transition metals placed likewise, HSE06 was 0.18 eV off on average (13% of the gap). That passed our check. Against 9 measured levels in insulators, which are less surely assigned, HSE06 gave a value for 7, and was 0.54 eV off on average (8% of the insulator's calculated gap), mostly too low. That missed our marks, but beat predicting no change between like cases. Against 36 measured valence offsets at insulators, HSE06 was 0.73 eV off on average (36% of their size), mostly too low. That missed our marks, but beat predicting no change between like cases. HSE06's isotropic hyperfine couplings were a median of 22% from 9 measured ones. That missed our marks, but beat predicting no change between like cases."], "members": [{"member": "H", "note": "Bare: In HSE06's charge +4, +3 and +2 a neighbouring N has moved into the vacant site and left its own, which makes another defect. So a level between such a charge and another joins two different defects. Bare: In HSE06 these atoms have left their sites in the clean stack, by up to 2.5 Å: in charge +4, +3 and +2, O247; in charge +1, N128 and O247. The energies and levels of such a charge include that rearrangement. Bare: In charge +1 the atoms ended in different forms in HSE06 and r²SCAN, so part of their difference is one of structure. With the passivant: In HSE06's charge +4, +3 and +2 a neighbouring N has moved into the vacant site and left its own, which makes another defect. So a level between such a charge and another joins two different defects. With the passivant: In HSE06 these atoms have left their sites in the clean stack, by up to 2.2 Å: in charge +4, +3 and +2, O247. The energies and levels of such a charge include that rearrangement.", "HSE06": 1.46, "HISS": 1.88, "TASK": 1.03, "r²SCAN": 0.91}, {"member": "2 H", "note": "In HSE06 these two charges are never the lowest together. Bare: In HSE06's charge +4, +3 and +2 a neighbouring N has moved into the vacant site and left its own, which makes another defect. So a level between such a charge and another joins two different defects. Bare: In HSE06 these atoms have left their sites in the clean stack, by up to 2.5 Å: in charge +4, +3 and +2, O247; in charge +1, N128 and O247. The energies and levels of such a charge include that rearrangement. Bare: In charge +1 the atoms ended in different forms in HSE06 and r²SCAN, so part of their difference is one of structure. With the passivant: In HSE06 these atoms have left their sites in the clean stack, by up to 3.4 Å: in charge +5, +4, +3 and +2, N128 and O247. The energies and levels of such a charge include that rearrangement. With the passivant: In HSE06 the far atoms' potential fits the model of charge +5 poorly, so its correction is less sure.", "HSE06": 1.52, "HISS": 1.95, "TASK": 1.25, "r²SCAN": 0.99}, {"member": "3 H", "note": "In HSE06 these two charges are never the lowest together. Bare: In HSE06's charge +4, +3 and +2 a neighbouring N has moved into the vacant site and left its own, which makes another defect. So a level between such a charge and another joins two different defects. Bare: In HSE06 these atoms have left their sites in the clean stack, by up to 2.5 Å: in charge +4, +3 and +2, O247; in charge +1, N128 and O247. The energies and levels of such a charge include that rearrangement. Bare: In charge +1 the atoms ended in different forms in HSE06 and r²SCAN, so part of their difference is one of structure. With the passivant: In HSE06 these atoms have left their sites in the clean stack, by up to 3.2 Å: in charge +6, +5, +4, +3 and +2, N128 and O247. The energies and levels of such a charge include that rearrangement. With the passivant: In HSE06 the far atoms' potential fits the model of charge +6, +5, +4, +3 and +2 poorly, so its correction is less sure.", "HSE06": 1.46, "HISS": 1.91, "TASK": 0.94, "r²SCAN": 0.91}], "agreement": {"margin": 0.05, "HISS against HSE06": {"on_each_member's_sign": {"agree": 3, "disagree": 0}, "on_each_pair's_order": {"agree": 1, "disagree": 0, "too_close_to_tell": 2}, "mean_difference": 0.433, "mean_absolute_difference_as_percent_of_the_mean_size": 29.3, "mean_absolute_difference_in_changes_between_members_as_percent_of_their_mean_size": null}, "TASK against HSE06": {"on_each_member's_sign": {"agree": 3, "disagree": 0}, "on_each_pair's_order": {"agree": 2, "disagree": 0, "too_close_to_tell": 1}, "mean_difference": -0.407, "mean_absolute_difference_as_percent_of_the_mean_size": 27.5, "mean_absolute_difference_in_changes_between_members_as_percent_of_their_mean_size": null}, "r²SCAN against HSE06": {"on_each_member's_sign": {"agree": 3, "disagree": 0}, "on_each_pair's_order": {"agree": 2, "disagree": 0, "too_close_to_tell": 1}, "mean_difference": -0.543, "mean_absolute_difference_as_percent_of_the_mean_size": 36.7, "mean_absolute_difference_in_changes_between_members_as_percent_of_their_mean_size": null}}}, {"quantity": "the level +2/+1 with the passivant, in eV over the valence edge of GaN", "methods_and_checks": ["Plane-wave PAW DFT, with waves that fade out about a cutoff of 510 eV and end at 561, the one k-point (¼, ¼, ¼) and 0.01 eV of Gaussian smearing. The meta-GGA r²SCAN and the screened hybrid HSE06 each relaxed all the atoms, at a fixed lattice. The learned potential PET-MAD proposed the forms. Each defect is in its lowest held charge, and a group such as OH is whole unless a note says otherwise. A layer's band edges are calculated apart, in the same functional on a k-mesh, and lined up by the potential at its inner atoms. They are the bulk material's, and lack a thin layer's confinement, though a monolayer's are those of the lone sheet. A crystal's have r²SCAN's shift from spin–orbit coupling, which nothing else has, and a glass's lie in the tails of its bands. Against 10 measured activation energies of H₂'s reaction with dangling bonds and of the H's loss, with zero-point terms, HSE06 was 0.35 eV off on average (16% of their size). That missed our marks, but beat predicting no change between like cases. The others' mean misses were: HISS 0.36 eV (17%), r²SCAN 0.39 eV (18%). At the Si and Ge of a channel, its barriers counted from H₂ in the gas were on average 0.33 eV too low (21%), and its energies to free an H atom 0.48 eV too high (18%). Some of the measured barriers count from H₂ dissolved in the oxide, which could move that first error by 0.1 eV (6%) either way. Those are all in Si, SiGe, SiC or SiO₂, and no other material's, passivant's or step's energy was checked. r²SCAN's anharmonic X–H stretches were on average 2.6% from 12 measured ones, some of them on free surfaces. That failed our check, as it did no better between like cases than predicting no change. Against 10 measured levels of dangling bonds at Si and SiC under SiO₂, HSE06 was 0.58 eV off on average (28% of the gap). That failed our check, as it did no better between like cases than predicting no change. On Si its +1/0 levels were on average 0.31 eV too low (28%), and its 0/−1 levels 0.13 eV too high (12%). On SiC those of a C adatom over a second-layer C, which may not be the measured centre, were 2.01 eV too high (62%). On the hollow site, which was tried afterwards, its +1/0 level was 0.43 eV too low (13%), and its 0/−1 level 0.92 eV too high (28%). Against 46 measured levels of main-group defects in bulk crystals, placed in the middle of such stacks' channels, HSE06 gave a value for 43, and was 0.13 eV off on average (7% of the gap). That missed our marks, but beat predicting no change between like cases. Against 24 measured levels of transition metals placed likewise, HSE06 was 0.18 eV off on average (13% of the gap). That passed our check. Against 9 measured levels in insulators, which are less surely assigned, HSE06 gave a value for 7, and was 0.54 eV off on average (8% of the insulator's calculated gap), mostly too low. That missed our marks, but beat predicting no change between like cases. Against 36 measured valence offsets at insulators, HSE06 was 0.73 eV off on average (36% of their size), mostly too low. That missed our marks, but beat predicting no change between like cases. HSE06's isotropic hyperfine couplings were a median of 22% from 9 measured ones. That missed our marks, but beat predicting no change between like cases."], "members": [{"member": "H", "note": "In HSE06 these two charges are never the lowest together. Bare: In HSE06's charge +4, +3 and +2 a neighbouring N has moved into the vacant site and left its own, which makes another defect. So a level between such a charge and another joins two different defects. Bare: In HSE06 these atoms have left their sites in the clean stack, by up to 2.5 Å: in charge +4, +3 and +2, O247; in charge +1, N128 and O247. The energies and levels of such a charge include that rearrangement. Bare: In charge +1 the atoms ended in different forms in HSE06 and r²SCAN, so part of their difference is one of structure. With the passivant: In HSE06's charge +4, +3 and +2 a neighbouring N has moved into the vacant site and left its own, which makes another defect. So a level between such a charge and another joins two different defects. With the passivant: In HSE06 these atoms have left their sites in the clean stack, by up to 2.2 Å: in charge +4, +3 and +2, O247. The energies and levels of such a charge include that rearrangement.", "HSE06": 2.64, "HISS": 2.5, "TASK": 1.61, "r²SCAN": 1.64}, {"member": "2 H", "note": "In HSE06 these two charges are never the lowest together. Bare: In HSE06's charge +4, +3 and +2 a neighbouring N has moved into the vacant site and left its own, which makes another defect. So a level between such a charge and another joins two different defects. Bare: In HSE06 these atoms have left their sites in the clean stack, by up to 2.5 Å: in charge +4, +3 and +2, O247; in charge +1, N128 and O247. The energies and levels of such a charge include that rearrangement. Bare: In charge +1 the atoms ended in different forms in HSE06 and r²SCAN, so part of their difference is one of structure. With the passivant: In HSE06 these atoms have left their sites in the clean stack, by up to 3.4 Å: in charge +5, +4, +3 and +2, N128 and O247. The energies and levels of such a charge include that rearrangement. With the passivant: In HSE06 the far atoms' potential fits the model of charge +5 poorly, so its correction is less sure.", "HSE06": 1.35, "HISS": 1.57, "TASK": 0.35, "r²SCAN": 0.47}, {"member": "3 H", "note": "In HSE06 these two charges are never the lowest together. Bare: In HSE06's charge +4, +3 and +2 a neighbouring N has moved into the vacant site and left its own, which makes another defect. So a level between such a charge and another joins two different defects. Bare: In HSE06 these atoms have left their sites in the clean stack, by up to 2.5 Å: in charge +4, +3 and +2, O247; in charge +1, N128 and O247. The energies and levels of such a charge include that rearrangement. Bare: In charge +1 the atoms ended in different forms in HSE06 and r²SCAN, so part of their difference is one of structure. With the passivant: In HSE06 these atoms have left their sites in the clean stack, by up to 3.2 Å: in charge +6, +5, +4, +3 and +2, N128 and O247. The energies and levels of such a charge include that rearrangement. With the passivant: In HSE06 the far atoms' potential fits the model of charge +6, +5, +4, +3 and +2 poorly, so its correction is less sure.", "HSE06": -1.08, "HISS": -0.79, "TASK": -2.14, "r²SCAN": -1.89}], "agreement": {"margin": 0.05, "HISS against HSE06": {"on_each_member's_sign": {"agree": 3, "disagree": 0}, "on_each_pair's_order": {"agree": 3, "disagree": 0}, "mean_difference": 0.123, "mean_absolute_difference_as_percent_of_the_mean_size": 12.8, "mean_absolute_difference_in_changes_between_members_as_percent_of_their_mean_size": 11.6}, "TASK against HSE06": {"on_each_member's_sign": {"agree": 3, "disagree": 0}, "on_each_pair's_order": {"agree": 3, "disagree": 0}, "mean_difference": -1.03, "mean_absolute_difference_as_percent_of_the_mean_size": 60.9, "mean_absolute_difference_in_changes_between_members_as_percent_of_their_mean_size": 1.6}, "r²SCAN against HSE06": {"on_each_member's_sign": {"agree": 3, "disagree": 0}, "on_each_pair's_order": {"agree": 3, "disagree": 0}, "mean_difference": -0.897, "mean_absolute_difference_as_percent_of_the_mean_size": 53.1, "mean_absolute_difference_in_changes_between_members_as_percent_of_their_mean_size": 5.1}}}, {"quantity": "the level +1/0 with the passivant, in eV over the valence edge of GaN", "methods_and_checks": ["Plane-wave PAW DFT, with waves that fade out about a cutoff of 510 eV and end at 561, the one k-point (¼, ¼, ¼) and 0.01 eV of Gaussian smearing. The meta-GGA r²SCAN and the screened hybrid HSE06 each relaxed all the atoms, at a fixed lattice. The learned potential PET-MAD proposed the forms. Each defect is in its lowest held charge, and a group such as OH is whole unless a note says otherwise. A layer's band edges are calculated apart, in the same functional on a k-mesh, and lined up by the potential at its inner atoms. They are the bulk material's, and lack a thin layer's confinement, though a monolayer's are those of the lone sheet. A crystal's have r²SCAN's shift from spin–orbit coupling, which nothing else has, and a glass's lie in the tails of its bands. Against 10 measured activation energies of H₂'s reaction with dangling bonds and of the H's loss, with zero-point terms, HSE06 was 0.35 eV off on average (16% of their size). That missed our marks, but beat predicting no change between like cases. The others' mean misses were: HISS 0.36 eV (17%), r²SCAN 0.39 eV (18%). At the Si and Ge of a channel, its barriers counted from H₂ in the gas were on average 0.33 eV too low (21%), and its energies to free an H atom 0.48 eV too high (18%). Some of the measured barriers count from H₂ dissolved in the oxide, which could move that first error by 0.1 eV (6%) either way. Those are all in Si, SiGe, SiC or SiO₂, and no other material's, passivant's or step's energy was checked. r²SCAN's anharmonic X–H stretches were on average 2.6% from 12 measured ones, some of them on free surfaces. That failed our check, as it did no better between like cases than predicting no change. Against 10 measured levels of dangling bonds at Si and SiC under SiO₂, HSE06 was 0.58 eV off on average (28% of the gap). That failed our check, as it did no better between like cases than predicting no change. On Si its +1/0 levels were on average 0.31 eV too low (28%), and its 0/−1 levels 0.13 eV too high (12%). On SiC those of a C adatom over a second-layer C, which may not be the measured centre, were 2.01 eV too high (62%). On the hollow site, which was tried afterwards, its +1/0 level was 0.43 eV too low (13%), and its 0/−1 level 0.92 eV too high (28%). Against 46 measured levels of main-group defects in bulk crystals, placed in the middle of such stacks' channels, HSE06 gave a value for 43, and was 0.13 eV off on average (7% of the gap). That missed our marks, but beat predicting no change between like cases. Against 24 measured levels of transition metals placed likewise, HSE06 was 0.18 eV off on average (13% of the gap). That passed our check. Against 9 measured levels in insulators, which are less surely assigned, HSE06 gave a value for 7, and was 0.54 eV off on average (8% of the insulator's calculated gap), mostly too low. That missed our marks, but beat predicting no change between like cases. Against 36 measured valence offsets at insulators, HSE06 was 0.73 eV off on average (36% of their size), mostly too low. That missed our marks, but beat predicting no change between like cases. HSE06's isotropic hyperfine couplings were a median of 22% from 9 measured ones. That missed our marks, but beat predicting no change between like cases."], "members": [{"member": "H", "note": "In HSE06 these two charges are never the lowest together. Bare: In HSE06's charge +4, +3 and +2 a neighbouring N has moved into the vacant site and left its own, which makes another defect. So a level between such a charge and another joins two different defects. Bare: In HSE06 these atoms have left their sites in the clean stack, by up to 2.5 Å: in charge +4, +3 and +2, O247; in charge +1, N128 and O247. The energies and levels of such a charge include that rearrangement. Bare: In charge +1 the atoms ended in different forms in HSE06 and r²SCAN, so part of their difference is one of structure. With the passivant: In HSE06's charge +4, +3 and +2 a neighbouring N has moved into the vacant site and left its own, which makes another defect. So a level between such a charge and another joins two different defects. With the passivant: In HSE06 these atoms have left their sites in the clean stack, by up to 2.2 Å: in charge +4, +3 and +2, O247. The energies and levels of such a charge include that rearrangement.", "HSE06": 0.69, "HISS": 1.23, "TASK": 0.06, "r²SCAN": 0.1}, {"member": "2 H", "note": "In HSE06 these two charges are never the lowest together. Bare: In HSE06's charge +4, +3 and +2 a neighbouring N has moved into the vacant site and left its own, which makes another defect. So a level between such a charge and another joins two different defects. Bare: In HSE06 these atoms have left their sites in the clean stack, by up to 2.5 Å: in charge +4, +3 and +2, O247; in charge +1, N128 and O247. The energies and levels of such a charge include that rearrangement. Bare: In charge +1 the atoms ended in different forms in HSE06 and r²SCAN, so part of their difference is one of structure. With the passivant: In HSE06 these atoms have left their sites in the clean stack, by up to 3.4 Å: in charge +5, +4, +3 and +2, N128 and O247. The energies and levels of such a charge include that rearrangement. With the passivant: In HSE06 the far atoms' potential fits the model of charge +5 poorly, so its correction is less sure.", "HSE06": 0.57, "HISS": 1.07, "TASK": 0.03, "r²SCAN": 0.06}, {"member": "3 H", "note": "In HSE06 these two charges are never the lowest together. Bare: In HSE06's charge +4, +3 and +2 a neighbouring N has moved into the vacant site and left its own, which makes another defect. So a level between such a charge and another joins two different defects. Bare: In HSE06 these atoms have left their sites in the clean stack, by up to 2.5 Å: in charge +4, +3 and +2, O247; in charge +1, N128 and O247. The energies and levels of such a charge include that rearrangement. Bare: In charge +1 the atoms ended in different forms in HSE06 and r²SCAN, so part of their difference is one of structure. With the passivant: In HSE06 these atoms have left their sites in the clean stack, by up to 3.2 Å: in charge +6, +5, +4, +3 and +2, N128 and O247. The energies and levels of such a charge include that rearrangement. With the passivant: In HSE06 the far atoms' potential fits the model of charge +6, +5, +4, +3 and +2 poorly, so its correction is less sure.", "HSE06": 0.46, "HISS": 0.94, "TASK": -0.04, "r²SCAN": -0.01}], "agreement": {"margin": 0.05, "HISS against HSE06": {"on_each_member's_sign": {"agree": 3, "disagree": 0}, "on_each_pair's_order": {"agree": 3, "disagree": 0}, "mean_difference": 0.507, "mean_absolute_difference_as_percent_of_the_mean_size": 88.4, "mean_absolute_difference_in_changes_between_members_as_percent_of_their_mean_size": 26.1}, "TASK against HSE06": {"on_each_member's_sign": {"agree": 1, "disagree": 0, "too_close_to_tell": 2}, "on_each_pair's_order": {"agree": 2, "disagree": 0, "too_close_to_tell": 1}, "mean_difference": -0.557, "mean_absolute_difference_as_percent_of_the_mean_size": 97.1, "mean_absolute_difference_in_changes_between_members_as_percent_of_their_mean_size": 56.5}, "r²SCAN against HSE06": {"on_each_member's_sign": {"agree": 2, "disagree": 0, "too_close_to_tell": 1}, "on_each_pair's_order": {"agree": 2, "disagree": 0, "too_close_to_tell": 1}, "mean_difference": -0.523, "mean_absolute_difference_as_percent_of_the_mean_size": 91.3, "mean_absolute_difference_in_changes_between_members_as_percent_of_their_mean_size": 52.2}}}, {"quantity": "the level 0/−1 with the passivant, in eV over the valence edge of GaN", "methods_and_checks": ["Plane-wave PAW DFT, with waves that fade out about a cutoff of 510 eV and end at 561, the one k-point (¼, ¼, ¼) and 0.01 eV of Gaussian smearing. The meta-GGA r²SCAN and the screened hybrid HSE06 each relaxed all the atoms, at a fixed lattice. The learned potential PET-MAD proposed the forms. Each defect is in its lowest held charge, and a group such as OH is whole unless a note says otherwise. A layer's band edges are calculated apart, in the same functional on a k-mesh, and lined up by the potential at its inner atoms. They are the bulk material's, and lack a thin layer's confinement, though a monolayer's are those of the lone sheet. A crystal's have r²SCAN's shift from spin–orbit coupling, which nothing else has, and a glass's lie in the tails of its bands. Against 10 measured activation energies of H₂'s reaction with dangling bonds and of the H's loss, with zero-point terms, HSE06 was 0.35 eV off on average (16% of their size). That missed our marks, but beat predicting no change between like cases. The others' mean misses were: HISS 0.36 eV (17%), r²SCAN 0.39 eV (18%). At the Si and Ge of a channel, its barriers counted from H₂ in the gas were on average 0.33 eV too low (21%), and its energies to free an H atom 0.48 eV too high (18%). Some of the measured barriers count from H₂ dissolved in the oxide, which could move that first error by 0.1 eV (6%) either way. Those are all in Si, SiGe, SiC or SiO₂, and no other material's, passivant's or step's energy was checked. r²SCAN's anharmonic X–H stretches were on average 2.6% from 12 measured ones, some of them on free surfaces. That failed our check, as it did no better between like cases than predicting no change. Against 10 measured levels of dangling bonds at Si and SiC under SiO₂, HSE06 was 0.58 eV off on average (28% of the gap). That failed our check, as it did no better between like cases than predicting no change. On Si its +1/0 levels were on average 0.31 eV too low (28%), and its 0/−1 levels 0.13 eV too high (12%). On SiC those of a C adatom over a second-layer C, which may not be the measured centre, were 2.01 eV too high (62%). On the hollow site, which was tried afterwards, its +1/0 level was 0.43 eV too low (13%), and its 0/−1 level 0.92 eV too high (28%). Against 46 measured levels of main-group defects in bulk crystals, placed in the middle of such stacks' channels, HSE06 gave a value for 43, and was 0.13 eV off on average (7% of the gap). That missed our marks, but beat predicting no change between like cases. Against 24 measured levels of transition metals placed likewise, HSE06 was 0.18 eV off on average (13% of the gap). That passed our check. Against 9 measured levels in insulators, which are less surely assigned, HSE06 gave a value for 7, and was 0.54 eV off on average (8% of the insulator's calculated gap), mostly too low. That missed our marks, but beat predicting no change between like cases. Against 36 measured valence offsets at insulators, HSE06 was 0.73 eV off on average (36% of their size), mostly too low. That missed our marks, but beat predicting no change between like cases. HSE06's isotropic hyperfine couplings were a median of 22% from 9 measured ones. That missed our marks, but beat predicting no change between like cases."], "members": [{"member": "H", "note": "In HSE06 these two charges are never the lowest together. Bare: In HSE06's charge +4, +3 and +2 a neighbouring N has moved into the vacant site and left its own, which makes another defect. So a level between such a charge and another joins two different defects. Bare: In HSE06 these atoms have left their sites in the clean stack, by up to 2.5 Å: in charge +4, +3 and +2, O247; in charge +1, N128 and O247. The energies and levels of such a charge include that rearrangement. Bare: In charge +1 the atoms ended in different forms in HSE06 and r²SCAN, so part of their difference is one of structure. With the passivant: In HSE06's charge +4, +3 and +2 a neighbouring N has moved into the vacant site and left its own, which makes another defect. So a level between such a charge and another joins two different defects. With the passivant: In HSE06 these atoms have left their sites in the clean stack, by up to 2.2 Å: in charge +4, +3 and +2, O247. The energies and levels of such a charge include that rearrangement.", "HSE06": 1.34, "HISS": 1.8, "TASK": 0.78, "r²SCAN": 0.87}, {"member": "2 H", "note": "Bare: In HSE06's charge +4, +3 and +2 a neighbouring N has moved into the vacant site and left its own, which makes another defect. So a level between such a charge and another joins two different defects. Bare: In HSE06 these atoms have left their sites in the clean stack, by up to 2.5 Å: in charge +4, +3 and +2, O247; in charge +1, N128 and O247. The energies and levels of such a charge include that rearrangement. Bare: In charge +1 the atoms ended in different forms in HSE06 and r²SCAN, so part of their difference is one of structure. With the passivant: In HSE06 these atoms have left their sites in the clean stack, by up to 3.4 Å: in charge +5, +4, +3 and +2, N128 and O247. The energies and levels of such a charge include that rearrangement. With the passivant: In HSE06 the far atoms' potential fits the model of charge +5 poorly, so its correction is less sure.", "HSE06": 1.3, "HISS": 1.76, "TASK": 0.78, "r²SCAN": 0.83}], "agreement": {"margin": 0.05, "HISS against HSE06": {"on_each_member's_sign": {"agree": 2, "disagree": 0}, "on_each_pair's_order": {"agree": 0, "disagree": 0, "too_close_to_tell": 1}, "mean_difference": 0.46, "mean_absolute_difference_as_percent_of_the_mean_size": 34.8, "mean_absolute_difference_in_changes_between_members_as_percent_of_their_mean_size": null}, "TASK against HSE06": {"on_each_member's_sign": {"agree": 2, "disagree": 0}, "on_each_pair's_order": {"agree": 0, "disagree": 0, "too_close_to_tell": 1}, "mean_difference": -0.54, "mean_absolute_difference_as_percent_of_the_mean_size": 40.9, "mean_absolute_difference_in_changes_between_members_as_percent_of_their_mean_size": null}, "r²SCAN against HSE06": {"on_each_member's_sign": {"agree": 2, "disagree": 0}, "on_each_pair's_order": {"agree": 0, "disagree": 0, "too_close_to_tell": 1}, "mean_difference": -0.47, "mean_absolute_difference_as_percent_of_the_mean_size": 35.6, "mean_absolute_difference_in_changes_between_members_as_percent_of_their_mean_size": null}}}, {"quantity": "the level +5/+4 with the passivant, in eV over the valence edge of GaN", "methods_and_checks": ["Plane-wave PAW DFT, with waves that fade out about a cutoff of 510 eV and end at 561, the one k-point (¼, ¼, ¼) and 0.01 eV of Gaussian smearing. The meta-GGA r²SCAN and the screened hybrid HSE06 each relaxed all the atoms, at a fixed lattice. The learned potential PET-MAD proposed the forms. Each defect is in its lowest held charge, and a group such as OH is whole unless a note says otherwise. A layer's band edges are calculated apart, in the same functional on a k-mesh, and lined up by the potential at its inner atoms. They are the bulk material's, and lack a thin layer's confinement, though a monolayer's are those of the lone sheet. A crystal's have r²SCAN's shift from spin–orbit coupling, which nothing else has, and a glass's lie in the tails of its bands. Against 10 measured activation energies of H₂'s reaction with dangling bonds and of the H's loss, with zero-point terms, HSE06 was 0.35 eV off on average (16% of their size). That missed our marks, but beat predicting no change between like cases. The others' mean misses were: HISS 0.36 eV (17%), r²SCAN 0.39 eV (18%). At the Si and Ge of a channel, its barriers counted from H₂ in the gas were on average 0.33 eV too low (21%), and its energies to free an H atom 0.48 eV too high (18%). Some of the measured barriers count from H₂ dissolved in the oxide, which could move that first error by 0.1 eV (6%) either way. Those are all in Si, SiGe, SiC or SiO₂, and no other material's, passivant's or step's energy was checked. r²SCAN's anharmonic X–H stretches were on average 2.6% from 12 measured ones, some of them on free surfaces. That failed our check, as it did no better between like cases than predicting no change. Against 10 measured levels of dangling bonds at Si and SiC under SiO₂, HSE06 was 0.58 eV off on average (28% of the gap). That failed our check, as it did no better between like cases than predicting no change. On Si its +1/0 levels were on average 0.31 eV too low (28%), and its 0/−1 levels 0.13 eV too high (12%). On SiC those of a C adatom over a second-layer C, which may not be the measured centre, were 2.01 eV too high (62%). On the hollow site, which was tried afterwards, its +1/0 level was 0.43 eV too low (13%), and its 0/−1 level 0.92 eV too high (28%). Against 46 measured levels of main-group defects in bulk crystals, placed in the middle of such stacks' channels, HSE06 gave a value for 43, and was 0.13 eV off on average (7% of the gap). That missed our marks, but beat predicting no change between like cases. Against 24 measured levels of transition metals placed likewise, HSE06 was 0.18 eV off on average (13% of the gap). That passed our check. Against 9 measured levels in insulators, which are less surely assigned, HSE06 gave a value for 7, and was 0.54 eV off on average (8% of the insulator's calculated gap), mostly too low. That missed our marks, but beat predicting no change between like cases. Against 36 measured valence offsets at insulators, HSE06 was 0.73 eV off on average (36% of their size), mostly too low. That missed our marks, but beat predicting no change between like cases. HSE06's isotropic hyperfine couplings were a median of 22% from 9 measured ones. That missed our marks, but beat predicting no change between like cases."], "members": [{"member": "2 H", "note": "Bare: In HSE06's charge +4, +3 and +2 a neighbouring N has moved into the vacant site and left its own, which makes another defect. So a level between such a charge and another joins two different defects. Bare: In HSE06 these atoms have left their sites in the clean stack, by up to 2.5 Å: in charge +4, +3 and +2, O247; in charge +1, N128 and O247. The energies and levels of such a charge include that rearrangement. Bare: In charge +1 the atoms ended in different forms in HSE06 and r²SCAN, so part of their difference is one of structure. With the passivant: In HSE06 these atoms have left their sites in the clean stack, by up to 3.4 Å: in charge +5, +4, +3 and +2, N128 and O247. The energies and levels of such a charge include that rearrangement. With the passivant: In HSE06 the far atoms' potential fits the model of charge +5 poorly, so its correction is less sure.", "HSE06": -0.09, "HISS": 0.17, "TASK": -0.41, "r²SCAN": -0.61}, {"member": "3 H", "note": "In HSE06 these two charges are never the lowest together. Bare: In HSE06's charge +4, +3 and +2 a neighbouring N has moved into the vacant site and left its own, which makes another defect. So a level between such a charge and another joins two different defects. Bare: In HSE06 these atoms have left their sites in the clean stack, by up to 2.5 Å: in charge +4, +3 and +2, O247; in charge +1, N128 and O247. The energies and levels of such a charge include that rearrangement. Bare: In charge +1 the atoms ended in different forms in HSE06 and r²SCAN, so part of their difference is one of structure. With the passivant: In HSE06 these atoms have left their sites in the clean stack, by up to 3.2 Å: in charge +6, +5, +4, +3 and +2, N128 and O247. The energies and levels of such a charge include that rearrangement. With the passivant: In HSE06 the far atoms' potential fits the model of charge +6, +5, +4, +3 and +2 poorly, so its correction is less sure.", "HSE06": 0.56, "HISS": 0.9, "TASK": 0.25, "r²SCAN": 0.07}], "agreement": {"margin": 0.05, "HISS against HSE06": {"on_each_member's_sign": {"agree": 1, "disagree": 1}, "on_each_pair's_order": {"agree": 1, "disagree": 0}, "mean_difference": 0.3, "mean_absolute_difference_as_percent_of_the_mean_size": 92.3, "mean_absolute_difference_in_changes_between_members_as_percent_of_their_mean_size": 12.3}, "TASK against HSE06": {"on_each_member's_sign": {"agree": 2, "disagree": 0}, "on_each_pair's_order": {"agree": 1, "disagree": 0}, "mean_difference": -0.315, "mean_absolute_difference_as_percent_of_the_mean_size": 96.9, "mean_absolute_difference_in_changes_between_members_as_percent_of_their_mean_size": 1.5}, "r²SCAN against HSE06": {"on_each_member's_sign": {"agree": 2, "disagree": 0}, "on_each_pair's_order": {"agree": 1, "disagree": 0}, "mean_difference": -0.505, "mean_absolute_difference_as_percent_of_the_mean_size": 155.4, "mean_absolute_difference_in_changes_between_members_as_percent_of_their_mean_size": 4.6}}}]}